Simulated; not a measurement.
{"formula": "Sc2FeAgC", "space_group": "P4/mmm", "property": "orbital make-up of the electronic states", "method": {"name": "r²SCAN, with Löwdin's projections of the states", "program": "our DFT code", "known_error": "In our tests on 61 crystals, our DFT code and VASP agreed within 0.05 eV on a centre and 1 point on a share nine times in ten, but another choice of orbitals often changes a share by 10 to 60% of itself, and typically moves a centre by 0.1 eV, or by 0.3 for an early metal's d and 0.7 for a metal's p."}, "notes": ["Our DFT code projects the states on free atoms' orbitals, made orthogonal by Löwdin's method, and our own script averages over energy, so counts and shares are approximate.", "A shell's centre is the mean energy of the middle 80% of its filled states, over all its element's atoms, and its marks are the means around their 10% and 90% points. Its count includes its share of the bonds, so a formally empty shell has one too.", "Energies are from the Fermi level, and states are counted down to −12 eV, or −17 for Sc 3d and C 2p. A shell may have gaps between its marks, so its centre is a mean and needn't be a level. Weight in a distant band can pull a mark far out, and the centre too.", "Densities of states are of both spins, and are converged to about 5%, except beside narrow peaks and in dips. Those at the Fermi level are averaged over about 0.1 eV, so beside a steep edge they take in its tail.", "The rest of the states lies in shells that aren't named, such as most elements' outer s, or in no orbital, as between the atoms. Most metals' empty p shells aren't projected on, so their neighbours' counts and shares take in part of that weight.", "The d shell of Sc is wide enough to take in part of the neighbours' states, so its weight in the filled states and at the Fermi level can be too high.", "The remaining notes are on the crystal's structure and ground state.", "r²SCAN puts the magnetic metals Cr, Fe and Co too low in energy beside many of their compounds, so one that has been made can seem unstable, most of all where that element is among its competing phases.", "r²SCAN can give a metal moments that are too large, or that the real one lacks, and can choose the wrong order."], "values": {"filled_shells": {"Sc 3d": {"electrons_per_atom": 1.8, "centre_eV": -2.09, "lower_mark_eV": -6.1, "upper_mark_eV": -0.3}, "Fe 3d": {"electrons_per_atom": 6.7, "centre_eV": -2.35, "lower_mark_eV": -4.7, "upper_mark_eV": -0.6}, "Ag 4d": {"electrons_per_atom": 9.7, "centre_eV": -5.16, "lower_mark_eV": -5.5, "upper_mark_eV": -4.6}, "C 2p": {"electrons_per_atom": 3.6, "centre_eV": -3.39, "lower_mark_eV": -5.4, "upper_mark_eV": -1.4}}, "states_at_the_fermi_level_per_eV_per_atom": 0.34, "mean_states_per_eV_per_atom_in_ranges_from_the_fermi_level": {"−1.5 to 0 eV": 0.64, "−0.3 to 0 eV": 0.51, "0 to 0.3 eV": 0.4, "0 to 1.5 eV": 0.59}, "shares_at_the_fermi_level_percent": {"Sc 3d": 46, "Fe 3d": 17, "C 2p": 2, "Ag 4d": 2, "the rest": 33}, "states_at_the_fermi_level_per_eV_per_atom_of_its_element": {"Sc 3d": 0.39, "Fe 3d": 0.28, "Ag 4d": 0.035, "C 2p": 0.039}}, "structure": {"cell": {"a": 4.606, "c": 3.708}, "sites": [["Sc", "2e", 0, 0.5, 0.5], ["Fe", "1a", 0, 0, 0], ["Ag", "1c", 0.5, 0.5, 0], ["C", "1b", 0, 0, 0.5]], "relaxed_in": "r²SCAN", "starting_structure": "a calculated one from the Alexandria database"}, "ground_state": {"method": "r²SCAN", "program": "our DFT code", "energy_above_hull_meV_per_atom": 29, "magnetic_order": "antiferromagnetic"}, "notes_on_the_results": {"notes": ["Within 1.5 eV of the Fermi level the density of states, per eV and atom and averaged over about 0.1 eV, is highest (0.95) at the upper end of that range. Within 1.5 eV of the Fermi level it is lowest (0.32) at +0.05 eV."]}, "run_times": {"this_property": ["Our DFT code, r²SCAN single point with density of states (10 atoms, 320 k-points, 1,764-point k-mesh for the density of states, spin-polarised): 22 s on 16 vCPUs (AMD EPYC)."]}}